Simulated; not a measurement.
{"formula": "WRh2Pt6", "space_group": "P4_2/mnm", "property": "relaxed structure and formation energy", "method": {"name": "r²SCAN", "program": "our DFT code", "known_error": "On alloys and other crystals with few anions or none in our tests, it missed measured formation enthalpies by 0.05 eV per atom and volumes by 1.5% on average. Its competing phases and elements may have used any of our builds. Put on one zero, their energies agreed within 0.13 meV per atom in nine of ten, but about one magnetic run in fifty ended in another state."}, "notes": ["A learned potential took the relaxation's first steps, and DFT finished it. No distortion of lower symmetry was looked for, except any that an order of spins or orbitals brings, so the crystal may be unstable against one.", "The values with spin–orbit coupling rest on a further run, with no atom moved. All the others leave it out. In our tests on six compounds, our DFT code and VASP differed by 0.01 eV per atom on average in the coupling's effect on the formation energy.", "The hull is built from a list of measured and predicted phases of these elements, in the same method. Most of those were relaxed by a learned potential and then loosely by DFT, which in a few left the potential's cell as it was.", "In our tests the cohesive energies of 22 transition metals missed by 0.4 eV per atom on average, and a compound carries its elements' errors in proportion.", "The states at the Fermi level are averaged over about 0.1 eV.", "A label such as Pt1 counts that element's sites, in the structure's order.", "The formation energy is relative to bcc W, fcc Rh and fcc Pt.", "Our list of phases has no other structure of this formula, so none was compared."], "structure": {"cell": {"a": 8.314, "c": 3.883}, "sites": [["W", "2a", 0, 0, 0], ["Rh", "4f", 0.3412, 0.3412, 0], ["Pt", "4g", 0.3386, 0.6614, 0], ["Pt", "8i", -0.0003, 0.3278, 0]], "relaxed_in": "r²SCAN", "before_relaxation": {"source": "a guess, made by putting other elements into another crystal's structure, and relaxing or resizing it with learned potentials", "space_group": "P4_2/mnm", "cell": {"a": 8.324, "c": 3.889}, "sites": [["W", "2a", 0, 0, 0], ["Rh", "4f", 0.3397, 0.3397, 0], ["Pt", "4g", 0.3398, 0.6602, 0], ["Pt", "8i", 0.0005, 0.3277, 0]]}}, "values": {"formation_energy_eV_per_atom": -0.237, "energy_above_hull_meV_per_atom": 0, "cohesive_energy_eV_per_atom": 6.12, "band_gap_eV": 0.0, "states_at_fermi_level_per_eV_per_atom": 0.97, "unenhanced_sommerfeld_coefficient_mJ_per_K2_per_mol_of_atoms": 2.28, "density_g_per_cm3": 19.31, "volume_Å3_per_atom": 14.91, "magnetic_order": "none", "formation_energy_with_spin_orbit_eV_per_atom": -0.223, "band_gap_with_spin_orbit_eV": 0.0, "states_at_fermi_level_with_spin_orbit_per_eV_per_atom": 0.97, "dimensions_of_bonding": 3, "is_polar": false, "nearest_neighbours_Å": {"Rh–Pt": 2.66, "W–Rh": 2.69, "W–Pt": 2.71}, "neighbours": {"W": "4 Rh at 2.69 Å and 8 Pt (4 at 2.71 and 4 at 2.73 Å) [cuboctahedron]", "Rh": "10 Pt at 2.66 to 2.87 Å and 2 W at 2.69 Å [cuboctahedron]", "Pt1": "4 Rh (2 at 2.66 and 2 at 2.87 Å), 2 W at 2.71 Å and 6 Pt (4 at 2.74 and 2 at 2.81 Å) [cuboctahedron]", "Pt2": "1 W at 2.73 Å, 3 Rh (2 at 2.73 and 1 at 2.84 Å) and 8 Pt (2 at 2.74, 5 at 2.81 and 1 at 2.86 Å) [cuboctahedron]"}, "shortest_distances_of_other_pairs_Å": {"Rh–Rh": 3.73, "W–W": 3.88}, "lowest_mixture_of_other_formulas": [{"formula": "WPt8", "space_group": "I4/mmm", "share_of_atoms": 0.5, "formation_energy_eV_per_atom": -0.208, "structure_is_from": "OQMD"}, {"formula": "WRh4Pt4", "space_group": "I4/mmm", "share_of_atoms": 0.5, "formation_energy_eV_per_atom": -0.208, "structure_is_by_analogy": true}], "energy_above_that_mixture_meV_per_atom": -29}, "notes_on_the_results": {"notes": ["The relaxed crystal is itself among the listed phases, one built by analogy with a form of TaRh₂Pt₆.", "No lower state came from starting with parallel or opposed spins. The first, coarse run had moments, which died in the relaxation."]}, "run_times": {"relaxation_and_ground_state": ["The learned potential PET-MAD, first guess at the structure, which DFT may not use (18 atoms): 11 s on 4 vCPUs (Intel Xeon).", "Our DFT code, r²SCAN single point, 3 runs (18 atoms): from 18 s (160 k-points, light settings) to 32 s (32 k-points, spin-polarised) on 4 vCPUs (Intel Xeon), summing to 72 s.", "Our DFT code, r²SCAN single point, 18 runs: from 7 s (18 atoms, 160 k-points, spin-polarised, light settings) to 48 s (36 atoms, 96 k-points, spin-polarised, light settings) on 16 vCPUs, summing to 5.3 min.", "Our DFT code, r²SCAN relaxation, 2 runs (18 atoms, 160 k-points, spin-polarised, 4 steps): 24 to 27 s each on 16 vCPUs.", "Our DFT code, r²SCAN single point with band energies (18 atoms, 160 k-points, bands at 109 k-points): 20 s on 16 vCPUs (AMD EPYC).", "Our DFT code, r²SCAN single point with density of states (18 atoms, 64 k-points, 512-point k-mesh for the density of states): 11 s on 16 vCPUs (AMD EPYC).", "Our DFT code, r²SCAN+SOC single point with density of states (18 atoms, 64 k-points, 512-point k-mesh for the density of states): 41 s on 16 vCPUs (AMD EPYC).", "Together these used 2.0 vCPU-hours."]}}